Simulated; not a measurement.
{"formula": "ZnTiSiO5", "space_group": "Cc", "property": "infrared spectrum", "method": {"name": "r²SCAN, from the harmonic vibrations at Γ and the Born charges", "program": "dft", "known_error": "In our tests of r²SCAN on 200 measured infrared and Raman lines of 41 crystals, half of the frequencies were within 1.6% and nine in ten within 7%, soft ones worst, but no intensity was compared with a measurement."}, "notes": ["By symmetry, the optical modes are 22A′ + 23A″, seen in both Raman and infrared spectra.", "Only a few kinds of bond are examined in naming a mode's motion, so it may also stretch others.", "The lines are at their harmonic, transverse frequencies. Stability away from Γ wasn't calculated. Intensities are areas, averaged over directions and for a mole of the formula as it's written. A relative one has the largest as 100. Brackets give the direction of the field that is absorbed. Only the main shares of the kinetic energy are given.", "The remaining notes are on the crystal's structure and ground state.", "In a wide-gap oxide of Ti, V, Nb, Ta, Mo or W, the gap in r²SCAN is typically 0 to 15% below the measured edge of absorption, by our tests."], "caution": "Some of these results are doubtful; see the notes after them.", "values": {"infrared_active_lines": 45, "strongest_line_cm-1": 873, "its_intensity_km_per_mol": 971, "total_intensity_km_per_mol": 9483, "highest_polar_longitudinal_frequency_cm-1": 1067, "lines": [{"frequency_cm-1": 62, "symmetry": "A″ (∥ b)", "relative_intensity": 0, "raman_active": true, "kinetic_energy": "O 50%, Zn 43%"}, {"frequency_cm-1": 88, "symmetry": "A′ (⊥ b)", "relative_intensity": 1, "raman_active": true, "kinetic_energy": "Zn 66%, O 21%"}, {"frequency_cm-1": 97, "symmetry": "A″ (∥ b)", "relative_intensity": 0, "raman_active": true, "kinetic_energy": "Zn 47%, O 41%"}, {"frequency_cm-1": 111, "symmetry": "A′ (⊥ b)", "relative_intensity": 3, "raman_active": true, "kinetic_energy": "O 47%, Zn 31%, Ti 18%"}, {"frequency_cm-1": 124, "symmetry": "A″ (∥ b)", "relative_intensity": 0, "raman_active": true, "kinetic_energy": "Zn 63%, O 27%"}, {"frequency_cm-1": 138, "symmetry": "A′ (⊥ b)", "relative_intensity": 10, "raman_active": true, "kinetic_energy": "O 52%, Zn 36%"}, {"frequency_cm-1": 171, "symmetry": "A′ (⊥ b)", "relative_intensity": 4, "raman_active": true, "kinetic_energy": "O 56%, Zn 25%, Ti 16%"}, {"frequency_cm-1": 174, "symmetry": "A″ (∥ b)", "relative_intensity": 0, "raman_active": true, "kinetic_energy": "O 50%, Zn 22%, Ti 17%"}, {"frequency_cm-1": 196, "symmetry": "A″ (∥ b)", "relative_intensity": 3, "raman_active": true, "kinetic_energy": "O 63%, Zn 26%"}, {"frequency_cm-1": 212, "symmetry": "A′ (⊥ b)", "relative_intensity": 42, "raman_active": true, "kinetic_energy": "Ti 55%, O 32%"}, {"frequency_cm-1": 224, "symmetry": "A″ (∥ b)", "relative_intensity": 4, "raman_active": true, "kinetic_energy": "O 73%, Ti 20%"}, {"frequency_cm-1": 255, "symmetry": "A′ (⊥ b)", "relative_intensity": 0, "raman_active": true, "kinetic_energy": "O 54%, Zn 19%, Ti 17%"}, {"frequency_cm-1": 267, "symmetry": "A″ (∥ b)", "relative_intensity": 0, "raman_active": true, "kinetic_energy": "O 51%, Zn 29%"}, {"frequency_cm-1": 287, "symmetry": "A″ (∥ b)", "relative_intensity": 0, "raman_active": true, "kinetic_energy": "O 67%, Ti 19%"}, {"frequency_cm-1": 288, "symmetry": "A′ (⊥ b)", "relative_intensity": 36, "raman_active": true, "kinetic_energy": "O 61%, Ti 22%"}, {"frequency_cm-1": 304, "symmetry": "A′ (⊥ b)", "relative_intensity": 19, "raman_active": true, "kinetic_energy": "O 67%, Ti 22%"}, {"frequency_cm-1": 314, "symmetry": "A′ (⊥ b)", "relative_intensity": 4, "raman_active": true, "kinetic_energy": "O 84%"}, {"frequency_cm-1": 327, "symmetry": "A″ (∥ b)", "relative_intensity": 0, "raman_active": true, "kinetic_energy": "O 75%, Ti 16%"}, {"frequency_cm-1": 336, "symmetry": "A′ (⊥ b)", "relative_intensity": 68, "raman_active": true, "kinetic_energy": "O 57%, Ti 33%"}, {"frequency_cm-1": 346, "symmetry": "A″ (∥ b)", "relative_intensity": 0, "raman_active": true, "kinetic_energy": "O 79%"}, {"frequency_cm-1": 388, "symmetry": "A′ (⊥ b)", "relative_intensity": 0, "raman_active": true, "kinetic_energy": "O 84%"}, {"frequency_cm-1": 393, "symmetry": "A″ (∥ b)", "relative_intensity": 90, "raman_active": true, "kinetic_energy": "O 57%, Ti 40%"}, {"frequency_cm-1": 404, "symmetry": "A′ (⊥ b)", "relative_intensity": 0, "raman_active": true, "kinetic_energy": "O 95%"}, {"frequency_cm-1": 405, "symmetry": "A″ (∥ b)", "relative_intensity": 1, "raman_active": true, "kinetic_energy": "O 49%, Ti 44%"}, {"frequency_cm-1": 422, "symmetry": "A′ (⊥ b)", "relative_intensity": 59, "raman_active": true, "kinetic_energy": "O 74%"}, {"frequency_cm-1": 428, "symmetry": "A″ (∥ b)", "relative_intensity": 28, "raman_active": true, "kinetic_energy": "O 78%"}, {"frequency_cm-1": 451, "symmetry": "A″ (∥ b)", "relative_intensity": 14, "raman_active": true, "kinetic_energy": "O 53%, Ti 23%"}, {"frequency_cm-1": 458, "symmetry": "A′ (⊥ b)", "relative_intensity": 45, "raman_active": true, "kinetic_energy": "O 78%, Si 16%"}, {"frequency_cm-1": 487, "symmetry": "A′ (⊥ b)", "relative_intensity": 24, "raman_active": true, "kinetic_energy": "O 71%, Si 19%"}, {"frequency_cm-1": 493, "symmetry": "A″ (∥ b)", "relative_intensity": 0, "raman_active": true, "kinetic_energy": "O 92%"}, {"frequency_cm-1": 518, "symmetry": "A″ (∥ b)", "relative_intensity": 4, "raman_active": true, "kinetic_energy": "O 58%, Si 29%"}, {"frequency_cm-1": 563, "symmetry": "A′ (⊥ b)", "relative_intensity": 8, "raman_active": true, "kinetic_energy": "O 58%, Si 26%"}, {"frequency_cm-1": 581, "symmetry": "A″ (∥ b)", "relative_intensity": 2, "raman_active": true, "kinetic_energy": "O 78%, Si 16%"}, {"frequency_cm-1": 589, "symmetry": "A′ (⊥ b)", "relative_intensity": 74, "raman_active": true, "kinetic_energy": "O 67%, Si 17%"}, {"frequency_cm-1": 610, "symmetry": "A″ (∥ b)", "relative_intensity": 1, "raman_active": true, "kinetic_energy": "O 53%, Si 33%"}, {"frequency_cm-1": 627, "symmetry": "A′ (⊥ b)", "relative_intensity": 36, "raman_active": true, "kinetic_energy": "O 79%, Si 16%"}, {"frequency_cm-1": 732, "symmetry": "A″ (∥ b)", "relative_intensity": 12, "raman_active": true, "kinetic_energy": "O 78%, Ti 16%"}, {"frequency_cm-1": 873, "symmetry": "A′ (⊥ b)", "relative_intensity": 100, "raman_active": true, "kinetic_energy": "O 63%, Si 37%", "motion": "stretches Si–O"}, {"frequency_cm-1": 880, "symmetry": "A″ (∥ b)", "relative_intensity": 57, "raman_active": true, "kinetic_energy": "O 67%, Si 33%", "motion": "stretches Si–O"}, {"frequency_cm-1": 896, "symmetry": "A′ (⊥ b)", "relative_intensity": 32, "raman_active": true, "kinetic_energy": "O 68%, Si 32%", "motion": "stretches Si–O"}, {"frequency_cm-1": 897, "symmetry": "A″ (∥ b)", "relative_intensity": 81, "raman_active": true, "kinetic_energy": "O 59%, Si 40%", "motion": "stretches Si–O"}, {"frequency_cm-1": 920, "symmetry": "A′ (⊥ b)", "relative_intensity": 72, "raman_active": true, "kinetic_energy": "O 63%, Si 36%", "motion": "stretches Si–O"}, {"frequency_cm-1": 940, "symmetry": "A″ (∥ b)", "relative_intensity": 4, "raman_active": true, "kinetic_energy": "O 92%", "motion": "stretches Si–O"}, {"frequency_cm-1": 967, "symmetry": "A′ (⊥ b)", "relative_intensity": 35, "raman_active": true, "kinetic_energy": "O 96%", "motion": "stretches Si–O"}, {"frequency_cm-1": 1017, "symmetry": "A″ (∥ b)", "relative_intensity": 0, "raman_active": true, "kinetic_energy": "O 73%, Si 26%", "motion": "stretches Si–O"}]}, "structure": {"cell": {"a": 7.099, "b": 8.088, "c": 7.268, "beta": 115.95}, "sites": [["Zn", "4a", 0, 0.2072, 0], ["Ti", "4a", 0.1207, 0.4926, 0.3513], ["Si", "4a", 0.1398, 0.154, 0.6275], ["O", "4a", 0.0749, 0.2723, 0.773], ["O", "4a", 0.1373, 0.4114, 0.1265], ["O", "4a", 0.2091, 0.2741, 0.4873], ["O", "4a", 0.3397, 0.0425, 0.7721], ["O", "4a", 0.4517, 0.4715, 0.9916]], "relaxed_in": "r²SCAN", "starting_structure": "a calculated one from the Alexandria database"}, "ground_state": {"method": "r²SCAN", "program": "dft", "energy_above_hull_meV_per_atom": 52, "magnetic_order": "none"}, "notes_on_the_results": {"notes": ["The second strongest line, at 393 cm⁻¹, is 90% as strong as the strongest, so a small error could make them change places.", "The Born charges, as means over directions and each element's atoms, are 2.13 for Zn, 5.30 for Ti, 3.87 for Si and −2.26 for O. A line's dipole needn't follow from the mean Born charges, since their principal values run from 1.73 to 2.61 for Zn and from −4.68 to −1.11 for O."]}, "run_times": {"this_property": ["r²SCAN DFPT Γ-point phonons, permittivity and Born charges with their ground state (16 atoms, 63 k-points, further k-points of its own for the field's response): 93 s on 16 vCPUs (Intel Xeon)."]}}